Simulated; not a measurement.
{"formula": "BaAgCdCl6", "space_group": "C2", "property": "refractive index and optical absorption", "method": {"name": "r²SCAN+rVV10 by independent particles, moved to HSE06's gap, without excitons, local fields, phonons or spin–orbit coupling", "program": "dft", "known_error": "We have no test on magnets, and in our tests on 54 other crystals with direct gaps over 1.2 eV, it missed the refractive index measured below the gap by 3% on average."}, "notes": ["The onsets share the error of HSE06's gap. We have no test on such magnets, and in our tests on 44 magnetic insulators of 3d metals HSE06 missed the measured gap by 0.7 eV on average.", "The remaining notes are on the crystal's structure and ground state.", "Without a U, the gap in r²SCAN+rVV10 of a compound with moments on an open d shell can be several times too narrow.", "r²SCAN+rVV10 can choose the wrong magnetic order, or give one to a crystal that really has none."], "caution": "Some of these results are doubtful; see the notes after them.", "values": {"refractive_index_at_long_wavelengths": 1.9, "electronic_permittivity": 3.59, "refractive_index_at_589_nm": 1.93, "refractive_index_at_589_nm_by_polarisation": {"at 30° from a": 1.7, "along b": 2.0, "at 35° from c": 2.07}, "birefringence_at_long_wavelengths": 0.23, "birefringence_at_589_nm": 0.376, "abbe_number": null, "onset_of_direct_absorption_at_1_per_μm_eV": 1.7, "onset_above_band_gap_eV": 0.11, "onset_of_direct_absorption_at_10_per_μm_eV": 2.58, "direct_absorption_at_589_nm_per_μm": 1.5, "efficiency_of_an_ideal_solar_cell_0.5_μm_thick_by_direct_absorption_percent": 18.8}, "structure": {"cell": {"a": 7.073, "b": 11.049, "c": 6.62, "beta": 94.91}, "sites": [["Ag", "2a", 0, 0, 0], ["Ba", "2b", 0, 0.6789, 0.5], ["Cd", "2a", 0, 0.3493, 0], ["Cl", "4c", 0.1246, 0.1623, 0.2292], ["Cl", "4c", 0.1846, 0.4819, 0.26], ["Cl", "4c", 0.1869, 0.8468, 0.2015]], "relaxed_in": "r²SCAN+rVV10", "starting_structure": "a calculated one from the Alexandria database"}, "ground_state": {"method": "r²SCAN+rVV10", "program": "dft", "energy_above_hull_meV_per_atom": 66, "magnetic_order": "antiferromagnetic", "kind_of_order_is_decided_in_this_method": false}, "notes_on_the_results": {"notes": ["Every transition is moved up by 0.97 eV, which makes the least direct gap 1.70 eV, as in HSE06. The band gap in HSE06 is 1.59 eV, and without phonons nothing is absorbed between the two.", "The transition across r²SCAN+rVV10's least direct gap is weak: its Kane energy 2|p|²/m is 0.01 eV, as a mean over polarisations. No transition at that point up to 3.0 eV higher has a mean Kane energy of 1 eV.", "Up to 9 eV, the mean ε₂, smoothed by 0.1 eV, has 5 peaks, of which the lowest in energy and the most prominent are 0.64 at 2.0 eV, 1.8 at 3.5 eV, 1.6 at 4.1 eV and 3.6 at 8.5 eV.", "Light of 589 nm lies above the direct gap, so the index there is the real part of a complex one, which we haven't tested and which can change fast with the wavelength. The mean index rises by 0.1030 from 656 to 486 nm, for an Abbe number of 9.0, which doesn't count, since the crystal absorbs at or near those wavelengths.", "Sunlight (AM1.5G) offers 25.8 mA/cm² above the band gap of 1.59 eV, of which a film 500 nm thick on a mirror, with no reflection at its front, absorbs 15.9 by direct transitions. With only the radiative loss of a perfect absorber with that gap, a film's efficiency would be 18.8%. That is as uncertain as the absorption near the edge.", "The shift exceeds the gap that it corrects, so the strength of the absorption near the edge is uncertain. Where that absorption is strong, the index is uncertain too, even at long wavelengths. In a magnet one shift for all transitions is crude, and those within an ion's own shell, which colour many such crystals, are missing.", "The remaining notes are on the crystal's structure and ground state.", "The magnetic order is undecided, since the lowest states are too close to rank with confidence.", "The gap depends on the order: in r²SCAN+rVV10 and on the same k-points, another state, with a net moment of 1.0 μB per formula unit, has a gap that is 0.09 eV narrower."]}, "run_times": {"this_property": ["HSE06 single point with band energies (18 atoms, 18 k-points, bands at 7 k-points, spin-polarised): 1.8 min on 16 vCPUs (Intel Xeon).", "r²SCAN+rVV10 single point with independent-particle optics (18 atoms, 96 k-points, 48-point k-mesh for the optics, 192 bands, k·p interpolation between the k-points, spin-polarised): 2.0 min on 16 vCPUs (Intel Xeon).", "r²SCAN+rVV10 single point with independent-particle optics (18 atoms, 96 k-points, 1 k-point for the optics, 39 empty bands, spin-polarised): 60 s on 16 vCPUs (Intel Xeon).", "Together these used 76 vCPU-minutes."]}}